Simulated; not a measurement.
{"formula": "CsInGa2Cl8", "space_group": "P-3", "property": "refractive index and optical absorption", "method": {"name": "r²SCAN+rVV10 by independent particles, moved to HSE06's gap, without excitons, local fields, phonons or spin–orbit coupling", "program": "dft", "known_error": "In our tests on 54 crystals with direct gaps over 1.2 eV, it missed the refractive index measured below the gap by 3% on average, while Abbe numbers were about a quarter too high, and absorption near the edge was often only half the measured."}, "notes": ["The onsets rest on HSE06's gap, which is too narrow in such halides, and leave out excitons, which lower a real edge and so take back part of that error. In our tests on five, that gap lay from 1.5 eV under the measured edge of absorption to 0.3 above it.", "The remaining notes are on the crystal's structure and ground state.", "The gap of a halide in r²SCAN+rVV10 is typically 25 to 35% too narrow, by our tests."], "structure": {"cell": {"a": 6.454, "c": 10.32}, "sites": [["Cs", "1a", 0, 0, 0], ["In", "1b", 0, 0, 0.5], ["Ga", "2d", "1/3", "2/3", 0.2213], ["Cl", "2d", "1/3", "2/3", 0.0099], ["Cl", "6g", 0.0042, 0.3546, 0.2886]], "relaxed_in": "r²SCAN+rVV10", "starting_structure": "a calculated one from the Alexandria database"}, "values": {"refractive_index_at_long_wavelengths": 1.75, "electronic_permittivity": 3.05, "refractive_index_at_589_nm": 1.78, "refractive_index_at_589_nm_by_polarisation": {"across c": 1.77, "along c": 1.8}, "birefringence_at_long_wavelengths": 0.022, "birefringence_at_589_nm": 0.025, "abbe_number": 28, "onset_of_direct_absorption_at_1_per_μm_eV": 4.51, "onset_above_band_gap_eV": 0.03, "onset_of_direct_absorption_at_10_per_μm_eV": 4.82, "direct_absorption_at_589_nm_per_μm": 0, "efficiency_of_an_ideal_solar_cell_0.5_μm_thick_by_direct_absorption_percent": 0.0}, "ground_state": {"method": "r²SCAN+rVV10", "program": "dft", "energy_above_hull_meV_per_atom": 21, "magnetic_order": "none"}, "notes_on_the_results": {"notes": ["Every transition is moved up by 0.64 eV, which makes the least direct gap 4.49 eV, as in HSE06. That is also its band gap, to within 0.02 eV.", "The transition across r²SCAN+rVV10's least direct gap, at A, is allowed: its Kane energy 2|p|²/m is 2.20 eV, as a mean over polarisations (0.00 across c and 6.6 along c).", "Some polarisation reaches 1 per μm at 4.49 eV, and at 4.79 eV all of them do, a spread of 0.30 eV. By axis, it is first reached at 4.79 eV across c and 4.49 eV along c.", "Up to 11 eV, the mean ε₂, smoothed by 0.1 eV, has peaks of 2.3 at 4.9 eV, 2.5 at 6.7 eV and 3.9 at 9.7 eV."]}, "run_times": {"this_property": ["HSE06 single point with band energies (12 atoms, 18 k-points, bands at 4 k-points): 17 s on 16 vCPUs (AMD EPYC).", "r²SCAN+rVV10 single point with independent-particle optics (12 atoms, 48 k-points, 117 bands, k·p interpolation between the k-points): 71 s on 4 vCPUs (Intel Xeon).", "r²SCAN+rVV10 single point with independent-particle optics (12 atoms, 48 k-points, 1 k-point for the optics, 32 empty bands): 38 s on 4 vCPUs (Intel Xeon).", "Together these used 12 vCPU-minutes."]}}